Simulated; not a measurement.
{"formula": "CoZnAs", "space_group": "P4/nmm", "property": "orbital make-up of the electronic states", "method": {"name": "r²SCAN, with Löwdin's projections of the states", "program": "our DFT code", "known_error": "In our tests on 61 crystals, our DFT code and VASP agreed within 0.05 eV on a centre and 1 point on a share nine times in ten, but another choice of orbitals often changes a share by 10 to 60% of itself, and typically moves a centre by 0.1 eV, or by 0.3 for an early metal's d and 0.7 for a metal's p."}, "notes": ["Our DFT code projects the states on free atoms' orbitals, made orthogonal by Löwdin's method, and our own script averages over energy, so counts and shares are approximate.", "A shell's centre is the mean energy of the middle 80% of its filled states, over all its element's atoms, and its marks are the means around their 10% and 90% points. Its count includes its share of the bonds, so a formally empty shell has one too.", "In our tests against measurement (in arXiv:1505.05245 and arXiv:2007.11150), r²SCAN put the d states of Zn and Cd 1.6 to 3.2 eV too high.", "Energies are from the Fermi level, and states are counted down to −12 eV, or −17 for Zn 3d, As 4s and As 4p. A shell may have gaps between its marks, so its centre is a mean and needn't be a level. Weight in a distant band can pull a mark far out, and the centre too.", "Densities of states are of both spins, and are converged to about 5%, except beside narrow peaks and in dips. Those at the Fermi level are averaged over about 0.1 eV, so beside a steep edge they take in its tail.", "The rest of the states lies in shells that aren't named, such as most elements' outer s, or in no orbital, as between the atoms. Most metals' empty p shells aren't projected on, so their neighbours' counts and shares take in part of that weight.", "The remaining notes are on the crystal's structure and ground state.", "r²SCAN puts the magnetic metals Cr, Fe and Co too low in energy beside many of their compounds, so one that has been made can seem unstable, most of all where that element is among its competing phases.", "r²SCAN can give a metal moments that are too large, or that the real one lacks, and can choose the wrong order."], "caution": "The crystal's structure or ground state is in some doubt; see the notes after the results.", "values": {"filled_shells": {"Co 3d": {"electrons_per_atom": 8.0, "centre_eV": -1.89, "lower_mark_eV": -4.2, "upper_mark_eV": -0.5}, "Zn 3d": {"electrons_per_atom": 10.0, "centre_eV": -7.65, "lower_mark_eV": -7.9, "upper_mark_eV": -7.0}, "As 4s": {"electrons_per_atom": 1.7, "centre_eV": -12.02, "lower_mark_eV": -13.3, "upper_mark_eV": -6.3}, "As 4p": {"electrons_per_atom": 4.1, "centre_eV": -4.48, "lower_mark_eV": -7.6, "upper_mark_eV": -1.5}}, "states_at_the_fermi_level_per_eV_per_atom": 0.36, "mean_states_per_eV_per_atom_in_ranges_from_the_fermi_level": {"−1.5 to 0 eV": 0.91, "−0.3 to 0 eV": 0.52, "0 to 0.3 eV": 0.35, "0 to 1.5 eV": 0.39}, "shares_at_the_fermi_level_percent": {"Co 3d": 60, "As 4p": 25, "As 4s": 2, "Zn 3d": 1, "the rest": 12}, "states_at_the_fermi_level_per_eV_per_atom_of_its_element": {"Co 3d": 0.65, "Zn 3d": 0.011, "As 4s": 0.022, "As 4p": 0.27}}, "structure": {"origin_choice": 2, "cell": {"a": 3.925, "c": 5.496}, "sites": [["Co", "2a", 0.75, 0.25, 0], ["Zn", "2c", 0.25, 0.25, 0.296], ["As", "2c", 0.25, 0.25, 0.7468]], "relaxed_in": "r²SCAN", "starting_structure": "a calculated one, made by putting other elements into a structure from the Materials Project or the Crystallography Open Database and relaxing it with the learned potential PET-OMat"}, "ground_state": {"method": "r²SCAN", "program": "our DFT code", "energy_above_hull_meV_per_atom": 33, "magnetic_order": "antiferromagnetic", "kind_of_order_is_decided_in_this_method": false}, "notes_on_the_results": {"notes": ["Within 1.5 eV of the Fermi level the density of states, per eV and atom and averaged over about 0.1 eV, is highest (1.42) at −1.15 eV. It stays above half of that from −2.23 to −0.33 eV, which reaches beyond those 1.5 eV. Within 1.5 eV of the Fermi level it is lowest (0.18) at +0.85 eV.", "The remaining notes are on the crystal's structure and ground state.", "The magnetic order is undecided, since the lowest states are too close to rank with confidence."]}, "run_times": {"this_property": ["Our DFT code, r²SCAN single point with density of states (12 atoms, 324 k-points, 1,734-point k-mesh for the density of states, spin-polarised): 1.8 min on 16 vCPUs (AMD EPYC)."]}}